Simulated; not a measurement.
{"formula": "In3Se4", "space_group": "R-3m", "property": "pair of antisites", "of": {"defect": "In and Se on each other's sites", "charge": 0}, "method": {"name": "r²SCAN+rVV10 supercell, relaxed in a fixed cell", "program": "dft", "known_error": "It wasn't checked against measurement; in seven tests a larger cell changed it by up to 0.34 eV, and may change it by more where the two atoms aren't neighbours or leave their sites."}, "notes": ["Two nearby atoms of unlike elements, from among In and Se, were exchanged in a supercell of 49 atoms that repeats every 10.6 Å, and all atoms were relaxed in the fixed cell.", "An element's sites are numbered in the order in which the structure lists them."], "values": {"energy_to_exchange_two_nearby_atoms_eV": 2.75}, "structure": {"cell": {"a": 3.997, "c": 38.232}, "sites": [["In", "3a", 0, 0, 0], ["In", "6c", 0, 0, 0.4264], ["Se", "6c", 0, 0, 0.1271], ["Se", "6c", 0, 0, 0.2906]], "relaxed_in": "r²SCAN+rVV10", "starting_structure": "a calculated one from the Materials Cloud three-dimensional crystals database, as copied in the data set Massive Atomic Diversity"}, "ground_state": {"method": "r²SCAN+rVV10", "program": "dft", "energy_above_hull_meV_per_atom": 11, "magnetic_order": "none"}, "notes_on_the_results": {"notes": ["The cheapest pair is In1–Se2 (2.83 Å), whose exchange takes 2.75 eV.", "The mean distance to the atoms that were nearest to each site goes from 2.83 to 2.92 Å with Se on In1's site (5 Se and 1 In, which end at 2.45 to 3.21 Å) and from 2.92 to 2.94 Å with In on Se2's site (1 Se and 5 In, which end at 2.64 to 3.40 Å).", "A learned potential (PET-OMat) gave DFT its first guesses. It also pushed the atoms around this pair to look for other minima, and the lowest that it reached in that way led DFT to a higher form. Also relaxed: In1–Se2 (2.83 Å) from a pushed guess, 0.08 eV higher; In2–Se1 (2.65 Å), 0.30 eV higher; In2–Se2 (3.00 Å), 0.87 eV higher; In1–Se1 (4.86 Å) from its first guess, 1.07 eV higher; In1–Se1 (4.86 Å) from a pushed guess, 1.09 eV higher. The relaxation kept any symmetry that the pair has, which may be all that stops its atoms from going back."]}, "run_times": {"this_property": ["The learned potential PET-OMat, relaxations of a supercell with an antisite pair (49 atoms, 4 defect positions): 30 s on 16 vCPUs (Intel Xeon).", "r²SCAN+rVV10 relaxation in a fixed cell, 7 runs (49 atoms, 18 k-points): from 83 s (6 steps) to 2.8 min (8 steps) on 16 vCPUs (AMD EPYC), summing to 14 min.", "r²SCAN+rVV10 single point, 3 runs: from 37 s (7 atoms, 1,008 k-points) to 7.0 min (49 atoms, 144 k-points) on 16 vCPUs (AMD EPYC), summing to 12 min.", "r²SCAN+rVV10 single point (7 atoms, 126 k-points): 17 s on 4 vCPUs (AMD EPYC).", "Together these used 7.1 vCPU-hours.", "Its runs, timed or not, include those on the perfect crystal."]}}